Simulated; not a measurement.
{"formula": "Ca4Ce3PuN8", "space_group": "R-3m", "property": "band gap", "method": {"name": "HSE06, without phonons or spin–orbit coupling", "program": "dft", "known_error": "We have no test on such magnets, and in our tests on four magnetic dioxides of actinides HSE06 missed the measured gap by 0.3 eV on average."}, "notes": ["Whether the gap is direct is left open, since the calculated cell is nearly 4 copies of a smaller one, whose bands it folds together.", "HSE06 with spin–orbit coupling isn't set up here for magnets.", "Spin–orbit coupling, which is left out, splits a partly filled f shell, and may change this gap markedly.", "The remaining notes are on the crystal's structure and ground state.", "A partly filled 5f shell has several states in r²SCAN, and a calculation can end in one that is up to 0.1 eV per atom above the lowest, with another gap and another ranking of the magnetic orders.", "r²SCAN puts the filled 5f levels of plutonium too high and the empty ones too low, so the real gap may be much wider than r²SCAN's.", "r²SCAN can choose the wrong magnetic order, or give one to a crystal that really has none."], "caution": "The crystal's structure or ground state is in some doubt; see the notes after the results.", "values": {"band_gap_eV": 1.79, "gap_type": null, "least_direct_gap_eV": null, "band_gap_with_spin_orbit_eV": null}, "structure": {"cell": {"a": 7.102, "c": 17.082}, "sites": [["Ca", "3a", 0, 0, 0], ["Ca", "9e", 0.5, 0, 0], ["Ce", "9d", 0.5, 0, 0.5], ["Pu", "3b", 0, 0, 0.5], ["N", "6c", 0, 0, 0.2405], ["N", "18h", 0.1644, 0.8356, 0.5738]], "relaxed_in": "r²SCAN", "starting_structure": "a calculated one from the Alexandria database"}, "ground_state": {"method": "r²SCAN", "program": "dft", "energy_above_hull_meV_per_atom": 1, "band_gap_eV": 0.82, "band_gap_with_spin_orbit_eV": 0.57, "magnetic_order": "ferromagnetic", "kind_of_order_is_decided_in_this_method": false}, "notes_on_the_results": {"notes": ["The remaining notes are on the crystal's structure and ground state.", "The ground state's moments on plutonium are the spins alone, without the orbital moments that spin–orbit coupling brings. The real moments on plutonium, and their order, may be quite different, or they may vanish.", "The magnetic order is undecided, since an order that lay near or below parallel spins in rougher runs has no final run on this structure.", "A distortion to a lower symmetry shifts atoms by up to 0.03 Å, which is averaged out in the structure that is given."]}, "run_times": {"this_property": ["HSE06 single point with band energies, 2 runs (16 atoms, 3×3×3 k-mesh, bands at 8 k-points, spin-polarised): 9.0 to 13 min each on 16 vCPUs (Intel Xeon).", "PBEsol+U single point, 2 runs (16 atoms, 2×2×2 k-mesh, spin-polarised): 25 to 42 s each on 4 vCPUs (Intel Xeon).", "PBEsol+U search for the lowest filling of the orbitals (16 atoms, 2×2×2 k-mesh, spin-polarised, light settings): 2.8 min on 4 vCPUs (Intel Xeon).", "Together these used 6.1 vCPU-hours."]}}